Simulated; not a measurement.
{"formula": "C12H8Cl3NO2S", "space_group": "P-1", "property": "relaxed structure and formation energy", "method": {"name": "r²SCAN+rVV10", "program": "dft", "known_error": "On molecular and organic crystals with hydrogen in our tests, none with a Hubbard U, it put 14 formation energies 0.1 eV per atom below their measured enthalpies, and made volumes 5% too small, on average. Its competing phases and elements may have used any of our builds. Put on one zero, their energies agreed within 0.13 meV per atom in nine of ten, but about one magnetic run in fifty ended in another state."}, "notes": ["The hull is built from a list of measured and predicted phases of these elements, in the same method. Most of those were relaxed by a learned potential and then loosely by DFT, which in a few left the potential's cell as it was.", "The formation energy leaves out zero-point energy, which matters with so much hydrogen, and in our tests those of compounds rich in N–H bonds lay 0.06 to 0.19 eV per atom below their measured enthalpies.", "The cohesive energy is relative to free atoms, and not to free molecules.", "An organic compound can lie far above the hull and still keep, since its bonds change only over high barriers.", "The groups are judged by their atoms' distances, and leave out bonds to metals.", "A label such as C1 counts that element's sites, in the structure's order.", "The formation energy is relative to graphite, H₂ molecules, O₂ molecules, N₂ molecules, orthorhombic S₈ and Cl₂ molecules.", "Our list of phases has no other structure of this formula, so none was compared.", "In a crystal of molecules, the gap in r²SCAN+rVV10 was typically 35 to 45% narrower than by G₀W₀ in our tests."], "values": {"formation_energy_eV_per_atom": -0.158, "energy_above_hull_meV_per_atom": 303, "cohesive_energy_eV_per_atom": 4.92, "band_gap_eV": 3.95, "gap_is_direct": false, "least_direct_gap_eV": 3.98, "density_g_per_cm3": 1.71, "volume_Å3_per_atom": 12.1, "magnetic_order": "none", "covalent_groups_of_non_metals_per_formula_unit": {"C12H8Cl3NO2S": 1}, "dimensions_of_bonding": 0, "is_polar": false, "nearest_neighbours_Å": {"H–N": 1.02, "C–H": 1.08, "C–C": 1.38, "O–S": 1.44, "C–Cl": 1.73}, "neighbours": {"C1, C2, C3, C4, C9, C10 and C11": "1 H at 1.08 Å and 2 C at 1.38 to 1.40 Å (C–C–C 119 to 121°)", "C5, C6 and C8": "2 C at 1.38 to 1.40 Å (121 to 122° apart) and 1 Cl at 1.73 to 1.74 Å", "C7": "2 C at 1.39 Å and 1 N at 1.43 Å", "C12": "2 C at 1.40 Å (119° apart) and 1 S at 1.77 Å", "H1, H2, H3, H4, H5, H7 and H8": "1 C at 1.08 Å", "H6": "1 N at 1.02 Å, facing 1 O at 1.98 Å (N–H···O 163°)", "O1 and O2": "1 S at 1.44 Å", "N": "1 H at 1.02 Å, 1 C at 1.43 Å and 1 S at 1.63 Å (C–N–S 121°)", "S": "2 O at 1.44 Å (120° apart), 1 N at 1.63 Å and 1 C at 1.77 Å", "Cl1, Cl2 and Cl3": "1 C at 1.73 to 1.74 Å"}, "lowest_mixture_of_other_formulas": [{"formula": "C", "share_of_atoms": 0.426}, {"formula": "(H3O)Cl", "space_group": "R3m", "share_of_atoms": 0.185, "formation_energy_eV_per_atom": -0.969, "structure_is_from": "the Materials Project"}, {"formula": "NH4(HCl)3Cl", "space_group": "R3c", "share_of_atoms": 0.148, "formation_energy_eV_per_atom": -0.674, "structure_is_by_analogy": true}, {"formula": "NH4Cl", "space_group": "P-43m", "share_of_atoms": 0.148, "formation_energy_eV_per_atom": -0.706, "structure_is_from": "the Materials Project"}, {"formula": "CO2", "space_group": "Pa-3", "share_of_atoms": 0.056, "formation_energy_eV_per_atom": -1.384, "structure_is_from": "the Materials Project"}, {"formula": "S", "share_of_atoms": 0.037}], "energy_above_that_mixture_meV_per_atom": 303}, "structure": {"cell": {"a": 6.258, "b": 10.228, "c": 11.288, "alpha": 68.95, "beta": 78.7, "gamma": 77.91}, "sites": [["C", "2i", 0.0128, 0.2929, 0.0126], ["C", "2i", 0.0379, 0.7624, 0.1706], ["C", "2i", 0.0434, 0.9616, 0.6485], ["C", "2i", 0.064, 0.2995, 0.3263], ["C", "2i", 0.0917, 0.7736, 0.0425], ["C", "2i", 0.1237, 0.3177, 0.7552], ["C", "2i", 0.1528, 0.7268, 0.6341], ["C", "2i", 0.1725, 0.0655, 0.3144], ["C", "2i", 0.1765, 0.3711, 0.9377], ["C", "2i", 0.2061, 0.8565, 0.6231], ["C", "2i", 0.2281, 0.1955, 0.2995], ["C", "2i", 0.2337, 0.3847, 0.8084], ["H", "2i", 0.0346, 0.7156, 0.8879], ["H", "2i", 0.0834, 0.064, 0.6365], ["H", "2i", 0.1246, 0.8119, 0.2128], ["H", "2i", 0.1063, 0.4011, 0.3152], ["H", "2i", 0.2614, 0.4231, 0.9788], ["H", "2i", 0.3236, 0.5998, 0.5229], ["H", "2i", 0.3749, 0.8758, 0.591], ["H", "2i", 0.3952, 0.2172, 0.2657], ["O", "2i", 0.3948, 0.588, 0.3479], ["O", "2i", 0.4963, 0.5498, 0.8024], ["N", "2i", 0.324, 0.6226, 0.6038], ["S", "2i", 0.4371, 0.4919, 0.7169], ["Cl", "2i", 0.1774, 0.3355, 0.5945], ["Cl", "2i", 0.2949, 0.8725, 0.951], ["Cl", "2i", 0.379, 0.9312, 0.2906]], "relaxed_in": "r²SCAN+rVV10", "before_relaxation": {"source": "a measured one from the Crystallography Open Database", "space_group": "P-1", "cell": {"a": 6.393, "b": 10.524, "c": 11.684, "alpha": 69.51, "beta": 77.96, "gamma": 77.3}, "sites": [["C", "2i", 0.019, 0.2942, 0.0036], ["C", "2i", 0.0339, 0.7602, 0.1719], ["C", "2i", 0.0426, 0.9488, 0.6487], ["C", "2i", 0.0694, 0.3025, 0.3234], ["C", "2i", 0.0835, 0.7707, 0.0477], ["C", "2i", 0.1233, 0.3172, 0.7545], ["C", "2i", 0.1442, 0.7193, 0.636], ["C", "2i", 0.1696, 0.0741, 0.312], ["C", "2i", 0.1766, 0.3714, 0.929], ["C", "2i", 0.1996, 0.8448, 0.6231], ["C", "2i", 0.2275, 0.1991, 0.2965], ["C", "2i", 0.23, 0.3843, 0.8039], ["H", "2i", 0.0168, 0.7136, 0.9131], ["H", "2i", 0.0792, 0.0329, 0.6397], ["H", "2i", 0.1049, 0.8044, 0.2051], ["H", "2i", 0.1065, 0.3865, 0.3143], ["H", "2i", 0.2472, 0.415, 0.9629], ["H", "2i", 0.312, 0.6, 0.5395], ["H", "2i", 0.3429, 0.8588, 0.5971], ["H", "2i", 0.3703, 0.2135, 0.2683], ["O", "2i", 0.4063, 0.5876, 0.3511], ["O", "2i", 0.4832, 0.548, 0.7939], ["N", "2i", 0.3104, 0.6142, 0.6062], ["S", "2i", 0.427, 0.4903, 0.7126], ["Cl", "2i", 0.1763, 0.3305, 0.5986], ["Cl", "2i", 0.2818, 0.8679, 0.9559], ["Cl", "2i", 0.3695, 0.9414, 0.2844]]}}, "measured": ["Measured at 299 K: a = 6.393 Å, b = 10.524 Å, c = 11.684 Å, α = 69.51°, β = 77.96° and γ = 77.30° (Nirmala et al., Acta Crystallographica E, 2010; COD 2225475). The relaxed volume is 8.1% smaller. In the measured cell, the relaxed fractional coordinates put every atom but H within 0.16 Å of its measured place, and every H within 0.33 Å. A measured place of H is often rough, above all where it was found with X-rays, which hardly see H and put it too near the atom that it is bonded to."], "notes_on_the_results": {"notes": ["DFT reaches this structure both by itself and after a learned potential has taken the relaxation's first steps. No distortion of lower symmetry was looked for, except any that an order of spins or orbitals brings, so the crystal may be unstable against one.", "Its volume ends 8% smaller than in the measured structure from which it began. The calculation leaves out thermal and zero-point expansion.", "The strongest bonds, judged by their lengths, form separate C₁₂H₈O₂NSCl₃ groups, and the shortest contact between those is H–O at 1.98 Å. Between atoms other than H it is O–N at 2.97 Å.", "No moments survive from a start with parallel spins.", "The band gap is indirect, from the zone-boundary point k = (0, 0, 0.5) to the zone-boundary point k = (0.5, 0, 0). The least direct gap lies at the zone-boundary point k = (0.5, 0, 0). Here k is in the reciprocal axes of the conventional cell."]}, "run_times": {"relaxation_and_ground_state": ["The learned potential PET-MAD, first guess at the structure, which DFT may not use (54 atoms): 35 s on 4 vCPUs (Intel Xeon).", "r²SCAN+rVV10 single point, 2 runs (54 atoms, 18 k-points, spin-polarised): 11 to 14 s each on 16 vCPUs (AMD EPYC).", "r²SCAN+rVV10 relaxation, 4 runs (54 atoms): from 12 s (12 k-points, 3 steps) to 40 s (18 k-points, 14 steps) on 16 vCPUs (AMD EPYC), summing to 95 s.", "r²SCAN+rVV10 single point with band energies, 2 runs (54 atoms, 16 k-points): 24 s (bands at 61 k-points) and 25 s (bands at 82 k-points) on 16 vCPUs (AMD EPYC).", "Together these used 47 vCPU-minutes."]}}